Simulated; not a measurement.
{"formula": "MgNiIn3", "space_group": "P2_1/m", "property": "electric field gradients and quadrupole couplings", "method": {"name": "r²SCAN", "program": "our DFT code", "known_error": "In our tests on 74 crystals, 83 quadrupole couplings of various elements lay typically 10% from the measured ones, and within 25% four times in five, though small ones can be far off."}, "notes": ["The gradients are for atoms at rest. Vzz is the tensor's principal value of largest size. A coupling is the size of eQVzz/h, for the isotope's tabulated quadrupole moment Q (Stone, IAEA, INDC(NDS)-0833, 2021). A site's number counts its element's sites in the structure's order.", "Spin–orbit coupling is left out, which can move the gradients at and beside In. In our tests it moved some heavy elements' by next to nothing, and Bi's in Bi₂Se₃ by over half.", "The gradient at Ni is less sure than the known error says. In our repeats of gradients over 0.3 × 10²¹ V/m² that passed our other checks, our DFT code's and VASP's sizes differed by over a quarter at 17 of 48 sites of Ni and 12 of 44 of Ir, against 4% of all others."], "caution": "Some of these results are doubtful; see the notes after them.", "values": {"sites": {"Mg": {"Vzz_1e21_V_per_m2": 1.62, "asymmetry": 0.03, "isotope": "25Mg", "quadrupole_coupling_size_MHz": 7.8, "highest_NQR_line_MHz": 2.34}, "Ni": {"Vzz_1e21_V_per_m2": -0.9, "asymmetry": 0.44, "isotope": "61Ni", "quadrupole_coupling_size_MHz": 3.54, "highest_NQR_line_MHz": 1.82}, "In1": {"Vzz_1e21_V_per_m2": -15.1, "asymmetry": 0.33, "Vzz_axis": "towards a neighbouring In", "isotope": "115In", "quadrupole_coupling_size_MHz": 283, "highest_NQR_line_MHz": 46.7}, "In2": {"Vzz_1e21_V_per_m2": 3.7, "asymmetry": 0.41, "Vzz_axis": "along a", "isotope": "115In", "quadrupole_coupling_size_MHz": 69.0, "highest_NQR_line_MHz": 11.3}, "In3": {"Vzz_1e21_V_per_m2": -7.31, "asymmetry": 0.68, "Vzz_axis": "at 19° to its shortest bond (to Ni)", "isotope": "115In", "quadrupole_coupling_size_MHz": 136, "highest_NQR_line_MHz": 21.9}}}, "structure": {"cell": {"a": 6.522, "b": 4.182, "c": 7.869, "beta": 104}, "sites": [["Mg", "2e", 0.2253, 0.25, 0.1799], ["Ni", "2e", 0.4785, 0.25, 0.7525], ["In", "2e", 0.0678, 0.25, 0.6811], ["In", "2e", 0.6446, 0.25, 0.4669], ["In", "2e", 0.6846, 0.25, 0.0791]], "relaxed_in": "r²SCAN", "starting_structure": "a calculated one from the Alexandria database"}, "ground_state": {"method": "r²SCAN", "program": "our DFT code", "energy_above_hull_meV_per_atom": 69, "magnetic_order": "none"}, "notes_on_the_results": {"notes": ["By Löwdin's projections, In1's p orbital along the axis of Vzz holds 0.82 electrons, and the two across it 0.68 each on average; In2's p orbital along the axis of Vzz holds 0.74 electrons, and the two across it 0.81 each on average; In3's p orbital along the axis of Vzz holds 0.87 electrons, and the two across it 0.82 each on average. These counts move charge from anions to cations, so they compare only between sites with like neighbours, and to about 0.03 electron. In our tests an imbalance of under 0.2 electron followed the gradient poorly.", "At Mg and Ni, a coarser mesh of k-points may change the gradient by up to a quarter, or by 0.04 × 10²¹ V/m² where it is small."]}, "run_times": {"this_property": ["Our DFT code, r²SCAN single point with electric field gradients, 2 runs (10 atoms): 24 s (910 k-points) and 39 s (1,920 k-points) on 16 vCPUs (AMD EPYC).", "Our DFT code, r²SCAN single point (10 atoms, 420 k-points): 17 s on 16 vCPUs (AMD EPYC).", "Together these used 21 vCPU-minutes."]}}